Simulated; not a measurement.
{"formula": "LiTl2IrCl6", "space_group": "P-3m1", "property": "spin–orbit splittings at the band edges", "method": {"name": "r²SCAN with spin–orbit coupling", "program": "dft", "known_error": "In our tests on 11 semiconductors with no atom heavier than tellurium, r²SCAN's split-off energies were typically 5% under the measured ones (in Carrier and Wei, arXiv:cond-mat/0403409), while its gaps are usually too narrow, and its spin splittings have had only one test against measurement (Sakano et al., arXiv:1205.3005)."}, "notes": ["The bands, and so the gap, were made self-consistent with spin–orbit coupling, with no atom moved.", "The crystal has an inversion, which with time reversal keeps every level twofold, so no band's spins are split.", "The remaining notes are on the crystal's structure and ground state.", "In our tests on compounds of Rh, Ir, Pd, Pt or Au with oxygen or a halogen, the gap in r²SCAN+rVV10 was typically 30 to 50% narrower than HSE06's, which may itself be too wide.", "With spin–orbit coupling a gap in r²SCAN+rVV10 is usually too narrow, so it needn't be nearer the real one than the gap without."], "structure": {"cell": {"a": 6.827, "c": 5.9}, "sites": [["Li", "1a", 0, 0, 0], ["Tl", "2d", "1/3", "2/3", 0.2882], ["Ir", "1b", 0, 0, 0.5], ["Cl", "6i", 0.1627, 0.8373, 0.7301]], "relaxed_in": "r²SCAN+rVV10", "starting_structure": "a calculated one, made by putting other elements into a structure from the Materials Project or the Crystallography Open Database and relaxing it with the learned potential PET-OMat"}, "values": {"r²SCAN_gap_without_the_coupling_eV": 2.16, "r²SCAN_gap_with_the_coupling_eV": 1.95, "valence_top_at": "K", "conduction_bottom_at": "L", "valence_spin_splitting_meV": 0, "valence_spin_splitting_coefficient_α_eV_Å": 0, "conduction_spin_splitting_meV": 0, "conduction_spin_splitting_coefficient_α_eV_Å": 0}, "ground_state": {"method": "r²SCAN+rVV10", "program": "dft", "energy_above_hull_meV_per_atom": 0, "magnetic_order": "none"}, "notes_on_the_results": {"notes": ["Without the coupling, the valence edge at K has three levels within 522 meV. With it, the second pair of levels there lies 470 meV lower than the first, and the third 889 meV lower. The closest fit to one threefold level has a split-off energy of 568 meV, with the reverse of the coupling's sign in p orbitals. That doesn't count as a value, since levels so far apart may be unrelated, and fit by chance.", "Without the coupling, the conduction edge isn't a threefold level that lies clear of the other bands, so it gets no split-off energy."]}, "run_times": {"this_property": ["r²SCAN single point, 2 runs (10 atoms): 10 s (48 k-points) and 10 s (180 k-points) on 4 vCPUs (Intel Xeon).", "r²SCAN single point with band energies, 3 runs (10 atoms, 48 k-points): from 11 s (bands at 35 k-points) to 17 s (bands at 30 k-points) on 4 vCPUs (Intel Xeon), summing to 44 s.", "r²SCAN+SOC single point with band energies (10 atoms, 48 k-points, with a search for the band edges over many further k-points): 6 s on 16 vCPUs (AMD EPYC).", "Together these used 5.9 vCPU-minutes."]}}